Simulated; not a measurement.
{"formula": "YbP", "space_group": "Fm-3m", "property": "relaxed structure and ground state", "method": {"name": "RPBE", "program": "dft", "in_general": "The crystal is relaxed with density functional theory in a plane-wave PAW code, using RPBE, a GGA functional, with spin. DFT starts from a learned potential's guess (PET-MAD or PET-OMat) where that lies near the starting structure, and from the starting structure too where the guess goes far. A few collinear magnetic orders are tried wherever a moment survives, and the relaxation keeps the starting symmetry unless such an order lowers it. All this is at 0 K, for perfectly ordered crystals, without zero-point energy, spin–orbit coupling, a Hubbard U or long-range dispersion forces."}, "notes": ["Yb's 4f electrons are in the valence. Functionals often place such levels poorly, and we haven't tested RPBE on them."], "structure": {"cell": {"a": 5.686}, "sites": [["Yb", "4a", 0, 0, 0], ["P", "4b", 0.5, 0.5, 0.5]], "relaxed_in": "RPBE", "starting_structure": "a calculated one from the Materials Project", "before_relaxation": {"space_group": "Fm-3m", "cell": {"a": 5.8}, "sites": [["Yb", "4a", 0, 0, 0], ["P", "4b", 0.5, 0.5, 0.5]]}}, "values": {"volume_Å3_per_atom": 22.98, "density_g_per_cm3": 7.37, "formation_energy_eV_per_atom": -1.125, "band_gap_eV": 0.0, "magnetic_order": "none"}, "notes_on_the_results": {"notes": ["Relaxed YbP: space group Fm-3m, 2 atoms in the primitive cell, 22.98 Å³ per atom, 7.37 g/cm³", "Neighbours: Yb has 6 P at 2.84 Å [YbP₆ octahedron]. P has 6 Yb at 2.84 Å.", "Formation energy: −1.125 eV per atom, from fcc Yb (space group Fm-3m) and black P (space group Cmce; measured enthalpies usually start from red P or else from white P, which lies higher).", "Magnetism: no moments. No lower state came from starting with parallel or opposed spins.", "Band gap (RPBE): none, so it is a metal. The density of states at the Fermi level, averaged over about 0.1 eV, is 1.66 per eV per atom."]}, "run_times": {"this_calculation": ["RPBE single point, 8 runs: from 1 s (2 atoms, 11×11×11 k-mesh, light settings) to 59 s (4 atoms, 864 k-points, spin-polarised, light settings) on 4 vCPUs, summing to 97 s.", "RPBE relaxation, 2 runs (2 atoms): 5 s (12×12×12 k-mesh, 5 steps) and 8 s (17×17×17 k-mesh, 4 steps) on 4 vCPUs (AMD EPYC).", "RPBE single point with band energies (2 atoms, 1,024 k-points, bands at 145 k-points): 2 s on 4 vCPUs (AMD EPYC).", "Together these used 7.5 vCPU-minutes."]}}